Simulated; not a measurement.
{"formula": "Mg5Rh6Ga", "space_group": "Immm", "property": "optical response and colour of a metal", "method": {"name": "r²SCAN", "program": "dft", "known_error": "In our tests on 21 metals, its reflectance near 633 nm missed the measured one by 4 percentage points in the median, but by 19 to 28 in copper, TiN and AuAl₂, and in an earlier test by 38 in VN."}, "notes": ["The spectrum is that of independent particles, without local fields or spin–orbit coupling. The free electrons' damping isn't calculated, but taken as 0.1 eV. The transitions between bands are smeared by 0.1 eV, and their lifetimes, which would smooth peaks and dips, are left out.", "A reflectance is a flat surface's at normal incidence, and the colour is that of its mirror reflection in daylight. They and ε are means over polarisations. The film is free-standing and has that mean ε, and the sunlight is AM1.5G. The sphere is far smaller than the wavelength, and a value for a range is a mean over photon energy.", "The lowest plasmon is taken as the first energy at which ε₁ rises through zero with an ε₂ under 2, or under 5 if that zero is sharp. The strongest peak of energy loss can lie far higher. Over 8 eV ε₁ often grazes zero, so the plasmon can be many eV wide, and another zero could have counted. Its energy hasn't been tested against measurement."], "structure": {"cell": {"a": 4.34, "b": 6.151, "c": 13.014}, "sites": [["Mg", "2a", 0, 0, 0], ["Mg", "4i", 0, 0, 0.3287], ["Mg", "4j", 0.5, 0, 0.1652], ["Rh", "4h", 0, 0.2371, 0.5], ["Rh", "8l", 0, 0.2565, 0.1625], ["Ga", "2d", 0.5, 0, 0.5]], "relaxed_in": "r²SCAN", "starting_structure": "a calculated one from the Alexandria database"}, "values": {"unscreened_plasma_energy_of_free_electrons_eV": 6.02, "least_unscreened_plasma_energy_over_polarisations_eV": 5.86, "polarisation_of_plasmon_and_onset": "none, as they are those of the mean ε", "lowest_plasmon_eV": 15.78, "interband_onset_eV": null, "reflectance_percent": {"450 nm": 50, "550 nm": 52, "633 nm": 55, "650 nm": 55}, "permittivity_at_633_nm": {"ε1": -4.5, "ε2": 13}, "interband_ε2": {"0.5 eV": 54, "0.75 eV": 23, "1 eV": 14, "1.25 eV": 9.1, "1.5 eV": 10, "2 eV": 13, "3 eV": 9.8, "5 eV": 6.0}, "plasmonic_quality_−ε1/ε2_at_633_nm": 0.34, "colour_CIELAB": {"L*": 77, "a*": 3, "b*": 2, "C*": 4}, "sunlight_absorbed_by_an_opaque_piece_percent": 34, "daylight_through_a_10_nm_film_percent": 35, "width_of_hyperbolic_range_eV": 0.0, "absorption_of_a_small_sphere_in_water_um2_per_um3": {"400 to 700 nm": 23, "700 to 1350 nm": 6.7}, "mean_interband_ε2_from_800_to_2500_nm": 18}, "ground_state": {"method": "r²SCAN", "program": "dft", "energy_above_hull_meV_per_atom": 0, "magnetic_order": "none"}, "notes_on_the_results": {"notes": ["The free electrons' plasma energy is 6.02 eV (6.1 along a, 6.1 along b and 5.9 along c). The mean ε₁ first rises through zero at 4.49 eV, but with an ε₂ of 5.0 that is too damped to count as a plasmon. The lowest zero that is sharp, or has little loss, is the plasmon at 15.78 eV.", "Up to 8 eV, the mean ε₂ of the transitions between bands has local peaks of 13 at 2.0 eV and 6.4 at 5.2 eV. It is already over 1 at 0.3 eV, the lowest energy that is looked at, so no onset is given. A clear window, in which it stays under 1 just above the plasmon, is looked for only where the plasmon lies under 5 eV.", "Between 0.5 and 5 eV, a small sphere of it in water absorbs with its most prominent peak at 4.28 eV, where its cross-section for each volume is 69 μm² per μm³ and ε is −0.98 + 5.2i for the polarisation that absorbs most. The sphere's plasmon needs ε₁ near −3.5 and a small ε₂.", "From 6.88 eV to 7.05 eV, ε₁ is negative for one polarisation and positive for another, and that is the widest of several such stretches. But to count as hyperbolic it has to be larger in size than ε₂ in both, and no such range is 0.05 eV wide. Within that stretch it comes nearest at 6.99 eV, where ε is 0.14 + 3.0i along a, 0.05 + 2.6i along b and −0.12 + 2.9i along c."]}, "run_times": {"this_property": ["r²SCAN single point with independent-particle optics (12 atoms, 360 k-points, 180-point k-mesh for the optics, 169 bands, k·p interpolation between the k-points): 2.7 min on 4 vCPUs (AMD EPYC)."]}}